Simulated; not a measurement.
{"formula": "Nb3Mo4Cr", "space_group": "P4/mmm", "property": "Bader charges", "method": {"name": "r²SCAN, with Bader's analysis of the density", "program": "our DFT code", "known_error": "In our tests on over 100 crystals, our DFT code's and VASP's mean charges of an element differed by 0.01 e in the median, and by about 0.3 e at most, in perchlorates, where our DFT code's match a calculation with all the electrons."}, "notes": ["Sites are numbered by element in the order of the structure's list, and are given only where an element's atoms differ by 0.05 e or more.", "A Bader charge is not an oxidation state: in a salt it's usually smaller, and in an alloy it also counts how the atoms share the space.", "Our own script averages the atoms' charges, and gives any maximum of the density on a bond between two like atoms of a non-metal or metalloid to those atoms.", "Electrons between the atoms, as in an electride, count as an atom's unless the density has a maximum there.", "The remaining notes are on the crystal's structure and ground state.", "r²SCAN puts the magnetic metals Cr, Fe and Co too low in energy beside many of their compounds, so one that has been made can seem unstable, most of all where that element is among its competing phases."], "structure": {"cell": {"a": 3.168, "c": 12.699}, "sites": [["Nb", "1a", 0, 0, 0], ["Nb", "2g", 0, 0, 0.2555], ["Mo", "2h", 0.5, 0.5, 0.1291], ["Mo", "2h", 0.5, 0.5, 0.3855], ["Cr", "1b", 0, 0, 0.5]], "relaxed_in": "r²SCAN", "starting_structure": "a calculated one from the Alexandria database"}, "values": {"mean_charges_e": {"Nb": 0.58, "Mo": -0.48, "Cr": 0.17}, "charges_of_unlike_sites_e": {"Mo1": -0.58, "Mo2": -0.38}, "mean_basin_volumes_Å3": {"Nb": 14.8, "Mo": 17.7, "Cr": 12.3}}, "ground_state": {"method": "r²SCAN", "program": "our DFT code", "energy_above_hull_meV_per_atom": 103, "magnetic_order": "none"}, "run_times": {"this_property": ["Our DFT code, r²SCAN single point with Bader charges (8 atoms, 676 k-points): 38 s on 4 vCPUs (AMD EPYC)."]}}